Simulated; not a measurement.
{"film": "amorphous In–Zn oxide (In:Zn = 5:1)", "defect": "an oxygen vacancy", "method": "Plane-wave PAW DFT in VASP 6.6.1, with the potentials In_d, Ga_d_GW, Zn, O and H, at 450 eV, in a periodic amorphous cell of about 72 metal atoms, made self-consistent at the one k-point (¼, ¼, ¼). Each run begins with a rough one in PBEsol, which in a charged cell gives a BRMIX warning, as it starts from neutral atoms. Every run is a single point at a structure that r²SCAN relaxed in our DFT code, in a cell that a learned potential had quenched. A defect's structure is a minimum from a search about one site. It needn't be the lowest there, nor its charge the stable one. The cell has one defect for about 100 O, and a uniform background cancels any charge. Its O are matched to the perfect film's by the least movement, which also names any vacant site, and a distance from the defect is from the nearest of that site and its H. r²SCAN and LAK are meta-GGAs, and HSE06 is a screened hybrid. A quadrupole coupling, as NMR sees it, is C_Q = eQV_zz/h, where V_zz is the largest principal value in size of the electric field gradient at the nucleus, with the atoms at rest and no spin. η is that tensor's asymmetry, from 0 to 1, and near 1 the sign of C_Q means little. Q is 2.85783 for ²H, −25.58 for ¹⁷O, 772 for ¹¹⁵In, 107 for ⁷¹Ga and 122 for ⁶⁷Zn, in mb (Pyykkö, Mol. Phys. 116, 1328, 2018), the last good to 8%. The cores are frozen, so their polarisation is left out. The atoms described are any H, any hydroxyl's O, the nearest metal to any H on metal and, where electrons are trapped, the nearby metal or pair of metals whose spheres gain most s electrons in r²SCAN. Beside an H, those must also match the metals that hold the electrons in our DFT code. If that leaves no O or no metal, the most changed one is added, which is that within 4 Å whose 1s level the defect moves most, up or down. In, Ga and Zn count as bonded to O within 2.65, 2.35 and 2.5 Å, and to H within 2.45, 2.2 and 2.25, and H to O within 1.3.", "film's_making": "The film is modelled by 7 cubic, periodic and stoichiometric cells of 174 atoms, with no surface and no hydrogen of their own. A learned potential cooled each from a melt, at 30 K/ps from 1,900 to 700 K, at no pressure. Most compositions were cooled more slowly, but those like this one then tend to crystallise. 1 more of this film's cells was dropped for beginning to crystallise. r²SCAN relaxed the cells to zero pressure, though a cube keeps a shear stress of about 1 GPa, and aged them: it put a vacancy (neutral, and +2) or a proton at each O, or a hydride beside each metal atom, relaxed, undid that and relaxed again, and kept any form that was over 0.04 eV lower with no O–O or metal–metal bond. A wider search can still find lower ones. A sputtered or ALD film isn't made so, and its structure may differ.", "known_errors": "Against PySCF's r²SCAN with all electrons in 11 small molecules, the gradients at In, Ga and Zn were on average 10 to 12% too small with the usual potentials, and 2 to 4% with semicore ones, which free the next s and p shells. With either they were about 4% too small at O, and 3% too large at H. In four cells of amorphous InGaZnO₄, semicore potentials raised In's by 10%, Ga's by 9% and Zn's by 4%. No value here is corrected for that. In five defects' cells with the usual potentials, a cutoff of 600 eV or four k-points moved an element's in r²SCAN by under 1% on average. No larger cell was tried, and no second code has repeated a film.", "lab_check": "Against seven measured couplings of Zn, Ga and O in crystalline oxides and hydroxides, r²SCAN's median miss was 20%, which misses our bar of 15%, LAK's 20% and HSE06's 18%. r²SCAN's were 20 to 26% too small at three Ga, 43% at the one Zn, and up to 17% too large at three O. With semicore potentials, which we tried afterwards, its median miss was 18%. We found none at In or H, or in a film.", "series": "Quadrupole couplings: oxygen vacancies in amorphous In–Zn oxide (In:Zn = 5:1)", "cell": {"name": "cell 4, site 96", "atoms_with_no_defect": "In60 Zn12 O102", "side_Å": 13.25, "film's_density_g/cm³": 6.63}, "charge": "+2", "metals_about_the_vacant_site_in_the_perfect_film": "In4", "atoms_within_4_Å_of_the_defect_or_described_below,_by_their_numbers_in_this_cell,_xyz_in_Å": "the vacant site: 0.00 0.00 0.00; O 153: 1.16 1.64 -0.70; O 171: -0.94 0.59 1.91; In 39: -0.83 2.11 0.47; In 30: -1.77 -0.52 -1.92; In 53: -1.50 -1.40 1.76; O 144: -2.11 1.35 -1.10; In 38: 2.70 0.82 0.41; O 77: -2.42 -1.67 -0.24; O 164: -0.50 -2.22 -2.33; O 119: -0.51 0.58 -3.22; O 108: 2.15 1.02 2.46; In 50: 1.47 1.27 -2.88; O 146: 3.28 -1.12 0.44; O 122: -0.76 -3.30 1.04; O 84: 2.39 -0.67 -2.60; Zn 71: -1.29 2.54 -2.51; O 156: -0.02 -2.02 3.26; O 132: -0.67 3.73 -0.94; O 124: 0.37 3.53 1.66; In 55: 1.44 -0.52 3.66", "about_this_form": ["A wider search in r²SCAN has since found a lower form at this site and charge.", "The film doesn't go back once this defect is undone, so its changes include a lasting rearrangement."], "nuclei": [{"nucleus": "¹⁷O of atom 146", "is": "the most changed O within 4 Å", "neighbours_(and_how_many_O_each_metal_has)": "Zn at 1.88 Å (4 O), In at 2.02 Å (5 O), In at 2.08 Å (6 O)", "from_the_defect_Å": 3.49, "in_the_perfect_film": "Zn at 1.92 Å (4 O), In at 2.04 Å (4 O), In at 2.07 Å (5 O)", "moved_from_there_Å": 0.48, "in_the_perfect_film_in_r²SCAN": {"C_Q_MHz": 4.91, "η": 0.58}, "C_Q_MHz": {"r²SCAN": 6.05, "LAK": 5.7, "HSE06": 6.28}, "η": {"r²SCAN": 0.13, "LAK": 0.1, "HSE06": 0.14}}, {"nucleus": "¹¹⁵In of atom 39", "is": "the most changed metal within 4 Å", "neighbours": "O at 2.10, 2.16, 2.16, 2.21, 2.22 and 2.35 Å; nearest metal In at 2.95 Å", "from_the_defect_Å": 2.31, "in_the_perfect_film": "O at 2.14, 2.19, 2.20, 2.23, 2.26 and 2.46 Å; nearest metal Zn at 3.13 Å", "moved_from_there_Å": 0.18, "in_the_perfect_film_in_r²SCAN": {"C_Q_MHz": -62, "η": 0.64}, "C_Q_MHz": {"r²SCAN": 210, "LAK": 209, "HSE06": 223}, "η": {"r²SCAN": 0.69, "LAK": 0.69, "HSE06": 0.69}}], "other_atoms_within_4_Å": {"columns": "the atom (and its neighbours), its distance from the defect in Å, C_Q in MHz in the perfect film in r²SCAN, the same here in r²SCAN, LAK and HSE06, and η here in r²SCAN", "rows": ["O 153 (In4) 2.13 -2.84 2.45 2.21 2.63 0.33", "O 171 (In3, was In4) 2.21 3.41 4.11 3.89 4.32 0.75", "In 30 (5 O, was 6 O) 2.66 169 227 223 239 0.77", "In 53 (5 O) 2.70 306 417 410 438 0.44", "O 144 (In2Zn2) 2.73 -1.77 -1.05 -0.89 -1.24 0.39", "In 38 (5 O, was 4 O) 2.85 -311 -218 -214 -228 0.93", "O 77 (In4) 2.94 2.47 1.97 1.95 2.03 0.76", "O 164 (In3Zn) 3.26 -3.04 -2.91 -2.68 -3.12 0.73", "O 119 (In3Zn) 3.31 2.99 3.35 3.12 3.56 0.05", "O 108 (In3) 3.42 4.87 5.05 4.67 5.34 0.42", "In 50 (5 O, was 6 O) 3.47 -182 260 258 275 0.96", "O 122 (In4) 3.54 -1.98 -1.53 -1.43 -1.61 0.56", "O 84 (In3) 3.60 -2.23 3.69 3.38 3.94 0.51", "Zn 71 (5 O) 3.79 28.0 -16.5 -16.9 -16.8 0.71", "O 156 (In4) 3.84 2.07 0.66 0.60 0.74 0.40", "O 132 (In3Zn) 3.91 2.45 2.41 2.25 2.57 0.64", "O 124 (In4) 3.92 -3.35 -2.20 -2.03 -2.36 0.22", "In 55 (5 O) 3.97 -235 -147 -145 -155 0.60"]}, "run_times": ["r²SCAN ground state, with core levels and field gradients, in VASP, 2 runs (173 to 174 atoms): 573 to 890 s each on 16 vCPUs (Intel Xeon).", "LAK ground state, with core levels and field gradients, in VASP (173 atoms): 720 s on 16 vCPUs (Intel Xeon).", "HSE06 ground state, with core levels and field gradients, in VASP (173 atoms): 2,543 s on 16 vCPUs (Intel Xeon)."]}